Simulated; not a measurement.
{"formula": "GdFeO3", "space_group": "Pnma", "property": "relaxed structure and ground state", "method": {"name": "LDA", "program": "dft", "in_general": "The crystal is relaxed with density functional theory in a plane-wave PAW code, using LDA, the local density approximation, with spin. DFT starts from a learned potential's guess (PET-MAD or PET-OMat) where that lies near the starting structure, and from the starting structure too where the guess goes far. A few collinear magnetic orders are tried wherever a moment survives, and the relaxation keeps the starting symmetry unless such an order lowers it. All this is at 0 K, for perfectly ordered crystals, without zero-point energy, spin–orbit coupling, a Hubbard U or long-range dispersion forces.", "caveats": ["The ground state's runs didn't search the filling of the open d or f shell, so a state of lower energy, perhaps with a gap, may have been missed.", "Its PAW files were made for PBE, and in tests two programs' LDA formation energies typically differed by 0.01 eV per atom, and by 0.02 in oxides."]}, "values": {"volume_Å3_per_atom": 10.01, "density_g_per_cm3": 8.66, "formation_energy_eV_per_atom": -2.689, "band_gap_eV": 0.0, "magnetic_order": "ferrimagnetic", "net_spin_moment_μB_per_formula_unit": 1.0, "largest_atomic_spin_moment_μB": 6.73}, "structure": {"cell": {"a": 5.382, "b": 7.308, "c": 5.09}, "sites": [["Gd", "4c", 0.0649, 0.25, 0.4823], ["Fe", "4a", 0, 0, 0], ["O", "4c", 0.48, 0.25, 0.5865], ["O", "8d", 0.2033, 0.5444, 0.6975]], "relaxed_in": "LDA", "starting_structure": "a measured one from the Crystallography Open Database", "before_relaxation": {"space_group": "Pnma", "cell": {"a": 5.609, "b": 7.669, "c": 5.349}, "sites": [["Gd", "4c", 0.0629, 0.25, 0.4846], ["Fe", "4a", 0, 0, 0], ["O", "4c", 0.4569, 0.25, 0.6116], ["O", "8d", 0.1979, 0.5521, 0.696]]}}, "measured": ["Measured at an unlisted temperature: a = 5.609 Å, b = 7.669 Å and c = 5.349 Å (Blasco et al., Journal of Solid State Chemistry 179, 898, 2006; COD 1528359). The relaxed volume is 13.0% smaller. In the measured cell, the relaxed fractional coordinates put every atom within 0.19 Å of its measured place."], "notes_on_the_results": {"notes": ["Relaxed GdFeO₃: space group Pnma, 20 atoms in the primitive cell, 10.01 Å³ per atom, 8.66 g/cm³", "Neighbours: Gd has 8 O at 2.24 to 2.53 Å [1 more O at 2.93 Å]. Fe has 6 O (2 at 1.88, 2 at 1.91 and 2 at 1.92 Å) [FeO₆ octahedron]. O1 has 2 Fe at 1.88 Å (152° apart) and 2 Gd at 2.24 and 2.30 Å. O2 has 2 Fe at 1.91 and 1.92 Å (150° apart) and 3 Gd (1 at 2.28, 1 at 2.43 and 1 at 2.53 Å). The shortest Gd–Fe distance is 2.97 Å, Gd–Gd 3.58 Å and Fe–Fe 3.65 Å.", "Formation energy: −2.689 eV per atom, from hcp Gd (space group P6_3/mmc, antiferromagnetic in LDA, unlike the real metal), hcp Fe (space group P6_3/mmc; LDA puts this form 160 meV per atom lower than bcc Fe) and O₂ molecules.", "Magnetism: undecided, since the lowest states are too close to rank with confidence. One has a net moment of 2.5 μB per formula unit, and the results here are for another, which is ferrimagnetic, with a net moment of 1.00 μB per formula unit (μ₀M = 0.233 T). Gd spins are opposed in all of the Gd–Gd pairs at 3.58 Å and in all at 3.72 Å. The pairs of Fe spins that O bridges at over 140° are Fe–O–Fe at 3.65 Å (152°) and 3.70 Å (150°). The moments within atomic spheres, whose radii are about 0.4 of each atom's shortest bond and so grow with it, are Gd ±6.73, Fe 0.81, O1 0.04 μB.", "This is the lowest state found from 45 collinear starts. On the structure relaxed from parallel spins, rougher runs with fewer k-points give the states these energies in meV per Gd or Fe atom, by the share of pairs that are opposed: this order (none of Fe–Fe at 3.65 Å, none at 3.70 Å, all of Gd–Gd at 3.58 Å, all at 3.72 Å and half of Fe–Gd at 2.97 Å), −2.7; none of Fe–Fe at 3.65 Å, none at 3.70 Å, half of Gd–Gd at 3.58 Å, half at 3.72 Å and 1/4 of Fe–Gd at 2.97 Å, −2.1; none of Fe–Fe at 3.65 Å, none at 3.70 Å, all of Gd–Gd at 3.58 Å, none at 3.72 Å and half of Fe–Gd at 2.97 Å, −1.9; parallel, 0; all of Fe–Fe at 3.65 Å, all at 3.70 Å, all of Gd–Gd at 3.58 Å, all at 3.72 Å and half of Fe–Gd at 2.97 Å, +43. With the full k-points, and relaxed only where that promised a gain, this state lies 2.7 meV per Gd or Fe atom below the state that parallel spins led to. Relaxing this order promised next to no gain, so its structure is the one to which the parallel start relaxed. The list leaves out further states, from −1.6 up.", "Band gap (LDA): none, so it is a metal. The density of states at the Fermi level, averaged over about 0.1 eV, is 0.65 per eV per atom. Its spin polarisation is 99%, in favour of the minority spin. It is a half-metal: the majority spin has a gap of 0.58 eV, with the Fermi level 0.44 eV above the gap's lower edge."]}, "run_times": {"this_calculation": ["LDA single point, 21 runs (20 atoms, spin-polarised): from 19 s (90 k-points, light settings) to 1.7 min (96 k-points, light settings) on 4 vCPUs, summing to 21 min.", "LDA single point, 37 runs (spin-polarised): from 18 s (40 atoms, 48 k-points, light settings) to 4.2 min (20 atoms, 420 k-points) on 16 vCPUs, summing to 40 min.", "LDA relaxation, 6 runs (spin-polarised): from 81 s (20 atoms, 200 k-points, 9 steps) to 8.8 min (40 atoms, 96 k-points, 8 steps) on 16 vCPUs, summing to 25 min.", "LDA single point, with its SCF unconverged, 6 runs (20 atoms, 96 k-points, spin-polarised, light settings): 1.7 to 4.2 min each on 4 vCPUs (AMD EPYC), summing to 16 min.", "LDA single point with band energies, 2 runs (20 atoms, 480 k-points, spin-polarised): 64 s (bands at 20 k-points) and 1.7 min (bands at 212 k-points) on 16 vCPUs (AMD EPYC).", "Together these used 21 vCPU-hours."]}}